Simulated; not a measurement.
{"material": "amorphous SiO₂/largely crystalline HfO₂ with an oxide layer of 75% Sr and 25% Pr", "family": "dipole layers between amorphous silica and largely crystalline hafnia", "design": {"dopant": "Sr", "codopant": "Pr", "share": 25}, "added_cations_1e14_per_cm2": {"Pr": 1.81, "Sr": 5.44}, "method": "Learned potentials made this structure. NEP89 quenched the two films, and PET-MAD relaxed them, and then, with every mass set to 25 u, melted the middle of the stack at 5000 K, held it at 3200 K for 4.5 ps, cooled it to 1400 K in 9 ps and then to 100 K, and relaxed it. r²SCAN in our DFT code at 500 eV (PAW, Γ point, dipole correction) then relaxed it for up to 12 steps, towards 0.12 eV/Å. Atoms tagged 0 stayed where the potentials put them, and those tagged 2 moved as one body. The undoped stacks' and crystalline oxides' values were calculated beforehand in our DFT code, with the same PAW files. A threshold shift is the vacuum step of a blank, which is the same stack with a layer of HfO₂, less this stack's. The learned potential is poor for open 4f shells, so it melted La in place of Pr, and only the DFT relaxation tells the two apart. There Pr is trivalent, with its 4f electrons held in the core, so their levels are left out of the gap.", "check_against_measurements": "This method missed its check: for six elements, differences between mean shifts were 0.32 V off, where 0.25 was allowed and predicting no change gives 0.44. That supports a large change's direction, and not its size. The other quantities are unchecked. No measured shift was compared for Pr. Measured with Sr alone, in other stacks: the most negative of five caps of unknown dose (Kirsch et al., Applied Physics Letters, 2008), whose shifts were 0.25 to 0.6 V in size (Sivasubramani et al., VLSI Symposium 2007).", "limits": "There is no silicon channel, gate metal or fixed charge, and the layer was put at the interface by hand. The potentials have no explicit long-range electrostatics. PET-MAD's energies favour large dipoles more than r²SCAN's do, so it probably exaggerates differences between layers. The slab's free faces can set its gap. The melt's height is fixed by an assumed volume for each oxide, which the added thickness mostly repeats.", "note": "This is one small glass. Its step scatters from glass to glass by 0.6 to 1.2 V, depending on the layer, so only the mean of many is a prediction. A state's shares are as our DFT code divides it among the atoms, and another division would give other shares.", "caution": "Some of these results are doubtful; see the notes after them.", "zero_of_the_shifts": "The blank only adds HfO₂ to HfO₂, which should shift nothing, yet its vacuum step lies 0.26 ± 0.05 V from that of the stack with no layer, for an unknown cause. So the zero of these shifts is unsure by about that much, and those from the blank were mostly more negative than the measured ones.", "threshold_shift_of_all_cells_V": {"mean": -0.888, "standard_error": 0.077, "cells": 127, "mean_from_the_stack_with_no_layer": -0.621}, "r2SCAN": {"vacuum_step_hafnia_less_silica_eV": -0.145, "slab_gap_eV": 3.437, "highest_filled_state_shares": {"O": 0.95, "Si": 0.0, "Hf": 0.04, "Sr": 0.01, "Pr": 0.0}, "lowest_empty_state_shares": {"O": 0.66, "Si": 0.25, "Hf": 0.01, "Sr": 0.03, "Pr": 0.05}, "threshold_shift_V": -0.945, "largest_force_left_eV_per_angstrom": 0.085, "dopants": {"Pr": {"effective_coordination_number": 4.77, "oxygen_bond_angstrom": 2.357, "share_of_its_oxygens_on_Si": 0.56, "share_of_its_oxygens_on_Hf": 0.44}, "Sr": {"effective_coordination_number": 5.09, "oxygen_bond_angstrom": 2.512, "share_of_its_oxygens_on_Si": 0.36, "share_of_its_oxygens_on_Hf": 0.68}}, "Si_O_Si_bridges": 43, "oxygens_on_one_Si": 10, "O_O_bonds": 0}, "structure_from_the_learned_potentials": {"cell_angstrom": [10.5, 10.5, 30.0], "elements": "O O O Si O O Si Si O O O O O O Si O O Si Si O O O Si O O Si Si Si Si O O O Si Si O O O O O O O O O Si O Si O O O O O O Si Si Si O Si O Si O Si O O Si O Si Si O O O O O O O Hf Hf O O O Hf O O O Hf O Hf Hf O O O O Hf O Hf O O Hf O Hf O Hf O O Hf O Hf O O O O O O Hf O O O O Hf Hf Hf O O O O O Hf O Hf O O O Hf Hf Hf O O Hf O Hf O O O O O O O Sr Sr O O O Sr Sr O Pr O O O Sr Pr Sr", "tags": "01010100010011000111100111110000001010000111001100110011100000001111001121211112211112222111111121111222212212222111221122211112121121122122112111111111111111111", "positions_angstrom": [[1.491, 1.993, 9.103], [2.347, 3.83, 10.729], [9.067, 2.102, 5.598], [4.799, 9.442, 13.341], [9.126, 8.83, 7.755], [1.028, 5.957, 11.777], [10.117, 4.784, 8.479], [3.852, 3.66, 6.766], [1.049, 8.034, 7.822], [4.186, 7.978, 13.081], [8.272, 7.332, 5.755], [5.706, 0.946, 8.324], [7.528, 2.06, 10.164], [0.336, 10.184, 9.006], [5.2, 6.271, 7.381], [8.322, 10.027, 5.56], [3.523, 3.583, 8.327], [0.818, 0.799, 10.006], [0.869, 4.408, 11.292], [7.458, 5.386, 18.925], [0.22, 7.542, 14.666], [2.605, 4.09, 5.854], [10.39, 8.672, 8.758], [1.996, 0.181, 10.972], [1.082, 10.006, 14.514], [8.395, 0.958, 11.046], [7.732, 10.248, 13.753], [7.703, 5.07, 15.664], [1.323, 4.971, 6.229], [8.034, 4.657, 5.951], [4.728, 7.453, 6.375], [4.507, 6.543, 8.828], [7.152, 0.854, 9.076], [3.943, 8.838, 6.671], [2.472, 7.496, 10.346], [4.949, 4.838, 6.677], [10.267, 4.531, 10.065], [9.481, 3.463, 7.775], [6.614, 1.457, 5.879], [8.233, 0.871, 7.857], [0.058, 4.29, 5.489], [7.712, 10.217, 10.162], [4.206, 0.246, 12.415], [3.771, 7.936, 9.506], [1.112, 4.947, 7.857], [1.286, 8.006, 6.209], [10.008, 1.163, 10.92], [3.867, 1.644, 10.205], [4.82, 10.1, 6.244], [6.773, 6.34, 7.642], [7.201, 4.731, 14.164], [10.349, 7.783, 10.108], [9.26, 3.594, 6.158], [5.319, 1.043, 6.734], [2.849, 2.794, 9.561], [4.312, 9.879, 14.789], [3.648, 0.147, 10.894], [9.29, 6.03, 7.84], [9.034, 8.709, 6.131], [0.013, 8.662, 5.481], [8.076, 6.075, 6.758], [2.578, 8.879, 5.821], [1.52, 6.485, 5.732], [8.101, 0.973, 6.234], [6.442, 9.428, 13.204], [1.062, 7.449, 11.167], [0.132, 8.898, 13.789], [0.856, 8.513, 12.363], [3.565, 8.89, 8.25], [4.25, 2.17, 6.338], [4.344, 9.232, 10.429], [7.495, 0.458, 15.163], [6.948, 5.361, 23.812], [0.392, 1.921, 21.785], [4.236, 5.598, 23.912], [9.472, 8.772, 20.265], [1.396, 6.617, 16.824], [8.571, 10.375, 19.228], [3.295, 5.54, 18.51], [4.352, 1.695, 23.952], [8.26, 0.246, 23.954], [6.052, 0.589, 20.553], [10.448, 7.029, 20.462], [9.093, 5.292, 20.155], [0.26, 10.272, 20.692], [7.017, 7.288, 23.126], [1.454, 3.554, 22.343], [5.314, 7.311, 24.345], [0.034, 3.478, 23.931], [7.703, 8.025, 19.582], [4.822, 8.214, 19.339], [8.636, 0.3, 17.081], [2.685, 3.526, 20.605], [1.201, 0.55, 16.385], [2.761, 0.789, 20.486], [4.964, 2.675, 18.161], [9.61, 9.069, 23.747], [2.424, 6.394, 20.861], [3.816, 5.05, 20.343], [7.739, 3.797, 20.812], [6.416, 9.533, 19.295], [8.076, 8.046, 24.519], [8.363, 6.171, 21.981], [9.226, 5.098, 23.506], [5.743, 1.945, 22.519], [4.418, 1.768, 19.964], [2.766, 2.105, 22.87], [4.946, 5.385, 22.097], [9.661, 8.996, 16.899], [2.382, 5.011, 23.349], [3.031, 10.487, 24.111], [8.535, 9.002, 22.037], [6.438, 3.867, 22.364], [8.142, 2.154, 18.143], [3.248, 9.234, 21.768], [0.195, 1.031, 18.127], [10.309, 6.758, 23.992], [4.225, 8.925, 23.581], [6.827, 3.529, 18.738], [9.866, 7.057, 16.455], [4.683, 3.646, 24.426], [5.544, 0.006, 24.072], [8.071, 3.285, 23.41], [6.773, 9.834, 17.397], [10.088, 3.54, 19.672], [9.771, 1.471, 19.972], [1.62, 8.459, 18.991], [9.437, 1.79, 23.289], [5.366, 3.615, 20.379], [0.258, 0.34, 23.899], [10.033, 5.932, 18.282], [3.205, 9.377, 19.698], [6.88, 0.105, 22.446], [1.432, 6.569, 18.899], [2.213, 2.183, 15.975], [2.929, 7.338, 23.807], [1.739, 0.209, 22.378], [3.924, 4.063, 14.017], [1.346, 6.816, 22.6], [5.851, 8.759, 22.178], [8.445, 1.247, 21.584], [0.085, 5.039, 21.932], [0.888, 8.785, 22.715], [9.281, 4.648, 15.749], [6.63, 4.361, 16.715], [2.63, 9.805, 16.938], [2.563, 2.291, 13.421], [10.49, 3.431, 17.326], [4.482, 0.157, 18.738], [9.076, 9.339, 13.607], [8.03, 0.973, 12.62], [4.989, 0.729, 16.508], [3.827, 4.226, 16.459], [7.86, 6.682, 15.995], [5.138, 5.771, 13.564], [4.524, 6.478, 15.654], [9.843, 1.404, 15.772], [0.482, 3.464, 12.516], [9.057, 2.923, 13.952], [2.795, 8.067, 15.449], [6.069, 6.906, 17.595]]}, "structure_after_r2SCAN": {"cell_angstrom": [10.5, 10.5, 30.0], "elements": "O O O Si O O Si Si O O O O O O Si O O Si Si O O O Si O O Si Si Si Si O O O Si Si O O O O O O O O O Si O Si O O O O O O Si Si Si O Si O Si O Si O O Si O Si Si O O O O O O O Hf Hf O O O Hf O O O Hf O Hf Hf O O O O Hf O Hf O O Hf O Hf O Hf O O Hf O Hf O O O O O O Hf O O O O Hf Hf Hf O O O O O Hf O Hf O O O Hf Hf Hf O O Hf O Hf O O O O O O O Sr Sr O O O Sr Sr O Pr O O O Sr Pr Sr", "tags": "01010100010011000111100111110000001010000111001100110011100000001111001121211112211112222111111121111222212212222111221122211112121121122122112111111111111111111", "positions_angstrom": [[1.491, 1.993, 9.103], [2.346, 3.87, 10.696], [9.067, 2.102, 5.598], [4.953, 9.525, 13.32], [9.126, 8.83, 7.755], [1.022, 5.982, 11.777], [10.117, 4.784, 8.479], [3.852, 3.66, 6.766], [1.049, 8.034, 7.822], [4.34, 8.062, 13.04], [8.272, 7.332, 5.755], [5.706, 0.946, 8.324], [7.537, 2.1, 10.11], [0.356, 10.176, 9.008], [5.2, 6.271, 7.381], [8.322, 10.027, 5.56], [3.523, 3.583, 8.327], [0.838, 0.796, 10.009], [0.88, 4.431, 11.294], [7.66, 5.567, 18.934], [0.359, 7.715, 14.689], [2.605, 4.09, 5.854], [10.39, 8.672, 8.758], [2.024, 0.194, 10.972], [1.234, 10.16, 14.455], [8.412, 1.034, 11.028], [7.85, 10.399, 13.748], [7.882, 5.265, 15.709], [1.323, 4.971, 6.229], [8.034, 4.657, 5.951], [4.728, 7.453, 6.375], [4.507, 6.543, 8.828], [7.152, 0.854, 9.076], [3.943, 8.838, 6.671], [2.47, 7.502, 10.335], [4.949, 4.838, 6.677], [10.27, 4.546, 10.063], [9.481, 3.463, 7.775], [6.614, 1.457, 5.879], [8.233, 0.871, 7.857], [0.058, 4.29, 5.489], [7.715, 10.259, 10.186], [4.306, 0.29, 12.382], [3.772, 7.947, 9.516], [1.112, 4.947, 7.857], [1.286, 8.006, 6.209], [10.022, 1.198, 10.881], [3.875, 1.667, 10.195], [4.82, 10.1, 6.244], [6.773, 6.34, 7.642], [7.346, 4.973, 14.201], [10.348, 7.785, 10.105], [9.26, 3.594, 6.158], [5.319, 1.043, 6.734], [2.842, 2.803, 9.564], [4.502, 9.966, 14.772], [3.673, 0.169, 10.9], [9.29, 6.03, 7.84], [9.034, 8.709, 6.131], [0.013, 8.662, 5.481], [8.076, 6.075, 6.758], [2.578, 8.879, 5.821], [1.52, 6.485, 5.732], [8.101, 0.973, 6.234], [6.593, 9.545, 13.172], [1.065, 7.474, 11.173], [0.258, 9.048, 13.778], [0.907, 8.57, 12.337], [3.565, 8.89, 8.25], [4.25, 2.17, 6.338], [4.354, 9.243, 10.417], [7.634, 0.641, 15.139], [7.149, 5.538, 23.856], [0.593, 2.105, 21.824], [4.437, 5.776, 23.956], [9.658, 8.959, 20.296], [1.588, 6.856, 16.854], [8.751, 10.581, 19.253], [3.481, 5.698, 18.54], [4.554, 1.873, 23.996], [8.461, 0.424, 23.998], [6.249, 0.763, 20.583], [10.644, 7.225, 20.489], [9.287, 5.474, 20.189], [0.462, 10.45, 20.715], [7.219, 7.466, 23.17], [1.655, 3.732, 22.387], [5.516, 7.488, 24.389], [0.235, 3.656, 23.975], [7.912, 8.213, 19.587], [5.05, 8.383, 19.402], [8.767, 0.513, 17.109], [2.893, 3.696, 20.651], [1.323, 0.655, 16.426], [2.98, 0.949, 20.566], [5.154, 2.844, 18.185], [9.812, 9.246, 23.791], [2.624, 6.564, 20.894], [4.018, 5.22, 20.379], [7.929, 3.981, 20.83], [6.623, 9.73, 19.311], [8.278, 8.224, 24.563], [8.564, 6.348, 22.025], [9.427, 5.275, 23.55], [5.944, 2.122, 22.563], [4.609, 1.947, 20.003], [2.968, 2.282, 22.914], [5.148, 5.563, 22.141], [9.89, 9.238, 16.928], [2.583, 5.188, 23.393], [3.232, 10.665, 24.155], [8.736, 9.179, 22.081], [6.639, 4.044, 22.408], [8.314, 2.353, 18.112], [3.44, 9.385, 21.834], [0.385, 1.227, 18.159], [10.51, 6.935, 24.036], [4.427, 9.102, 23.625], [7.011, 3.713, 18.764], [10.057, 7.294, 16.528], [4.884, 3.823, 24.47], [5.745, 0.183, 24.116], [8.272, 3.463, 23.454], [6.934, 10.022, 17.402], [10.28, 3.724, 19.687], [9.98, 1.65, 20.025], [1.874, 8.645, 19.025], [9.639, 1.967, 23.332], [5.561, 3.784, 20.415], [0.46, 0.518, 23.943], [10.231, 6.144, 18.306], [3.437, 9.532, 19.796], [7.081, 0.283, 22.49], [1.644, 6.761, 18.935], [2.377, 2.271, 16.017], [3.13, 7.516, 23.851], [1.941, 0.386, 22.422], [4.015, 4.145, 14.042], [1.547, 6.993, 22.644], [6.052, 8.937, 22.222], [8.648, 1.425, 21.627], [0.279, 5.21, 21.964], [1.089, 8.962, 22.759], [9.426, 4.756, 15.756], [6.783, 4.572, 16.74], [2.798, 9.931, 16.866], [2.639, 2.366, 13.517], [10.688, 3.607, 17.346], [4.65, 0.321, 18.778], [9.213, 9.521, 13.579], [8.072, 1.124, 12.597], [5.027, 0.855, 16.536], [3.998, 4.363, 16.494], [8.074, 6.865, 16.078], [5.271, 5.899, 13.64], [4.661, 6.634, 15.673], [10.0, 1.552, 15.781], [0.52, 3.482, 12.516], [9.117, 3.023, 14.031], [2.92, 8.206, 15.386], [6.219, 7.072, 17.637]]}, "notes_on_the_results": {"known_limit": "Where our DFT code holds a lanthanide's 4f shell in the core, it uses pslibrary's PAW files with an added f projector. That projector was set by agreement with VASP, so a repeat in VASP isn't wholly independent. "}, "run_times": ["melt and quench of 2 cells with the learned potential PET-MAD, 64 runs (161 atoms): 2,069 to 5,123 s each on 4 vCPUs (AMD EPYC, Intel Xeon).", "r²SCAN relaxation in our DFT code, 127 runs (161 atoms): 134 to 1,292 s each on 16 vCPUs (AMD EPYC, Intel Xeon).", "HSE06 single point in our DFT code, 4 runs (161 atoms): 418 to 782 s each on 16 vCPUs (AMD EPYC, Intel Xeon)."]}